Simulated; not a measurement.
{"step": "Ge–Ge + H₂ → Ge–H + H–Ge", "site": "one of the stack's own Ge–Ge bonds", "place": "0.0 Å into the Ge from interface 1, Ge(001) under GeO₂", "stack": "GeO₂ on Ge(001) (model 2)", "series": ["the reactions of one bond (at Ge2–Ge106, one of the stack's own Ge–Ge bonds) in a stack of GeO₂ on Ge(001) (model 2), by the reagent"], "model": "The clean cell has 192 atoms and is 11.4 × 11.4 Å in the plane. It repeats 18 Å of Ge and 10 Å of amorphous GeO₂, with no vacuum. In the plane the Ge has r²SCAN's lattice constant (a = 5.677 Å). The film is one small, fully bonded network of about 3.7 g/cm³, which stands in for the glass. The channel's atoms with one, two and three bonds to O number 3, 6 and 1 at interface 1, and 3, 3 and 4 at interface 2. The cell is one of 48 networks that were annealed by switching bonds under a model of springs, with four H atoms on chosen sorts of site. The learned potential PET-MAD relaxed the lowest, and r²SCAN chose among eight for a low energy, a clean gap, a small field in the channel and a usual density. The cell was aged until 47 anneals and pushes with PET-MAD proposed nothing that r²SCAN put 0.01 eV lower. r²SCAN then relaxed its atoms and its period. A real interface has many local structures, and this is only one.", "method": "Plane-wave PAW DFT in our DFT code, with waves that fade out about a cutoff of 510 eV and end at 561, the one k-point (¼, ¼, ¼) and 0.01 eV of Gaussian smearing. A model of springs sketched routes for this step, with its possible partners and the sides from which they meet. A learned potential followed those, and proposed 4 routes. The meta-GGA r²SCAN took a single point at each one's top, and relaxed the ends of each, with all atoms free in a fixed lattice. It ran a climbing-image nudged elastic band of five inner images on 1 of them. The screened hybrid HSE06 then relaxed that route's ends and band again. The values in the double range-separated hybrid HISS are single points on HSE06's structures. The values in r²SCAN+rVV10 and the GGA RPBE are single points on r²SCAN's structures. The periodic images of each stage's fitted dipole are removed by this study's own model of layered dielectrics. Every functional's start, top and end were solved with a search for lower electronic states. This is one step at one site of one model, and another mechanism can be lower. The energies have no vibrations, tunnelling or temperature.", "known_errors": "Against 10 measured activation energies of H₂'s reaction with dangling bonds and of the H's loss, with zero-point terms, HSE06 was 0.35 eV off on average (16% of their size). That missed our marks, but beat predicting no change between like cases. The others' mean misses were: HISS 0.36 eV (17%), r²SCAN 0.39 eV (18%). At the Si and Ge of a channel, its barriers counted from H₂ in the gas were on average 0.33 eV too low (21%), and its energies to free an H atom 0.48 eV too high (18%). Some of the measured barriers count from H₂ dissolved in the oxide, which could move that first error by 0.1 eV (6%) either way. Those are all in Si, SiGe, SiC or SiO₂, and no other material's, passivant's or step's energy was checked. In 162 cases drawn at random, a wider search from another seed found a top over 0.1 eV lower in r²SCAN for 11, by up to 1.05 eV (65% of its barrier). In 124 cases, VASP's r²SCAN barrier on the same structures differed by 0.01 eV on average (0.9%).", "conventions": "The reaction energy is the end's less the start's. Each is this route's own local minimum, with the reactants or the products side by side, and their lowest form can lie well under it. Atoms keep their numbers in the clean stack, but for added ones and the site's own H, which follow those, and z runs across the layers. Each near atom is given in one periodic image, so a bond may cross the cell's edge. An IAO charge is an atom's charge in our DFT code's intrinsic atomic orbitals.", "bonds_in_HSE06": {"broken": ["Ge2–Ge106", "H193–H194"], "formed": ["Ge2–H194", "Ge106–H193"]}, "barrier_eV": {"HSE06": 2.19, "HISS": 2.44, "r²SCAN": 2.13, "r²SCAN+rVV10": 2.13, "RPBE": 1.98}, "reverse_barrier_eV": {"HSE06": 1.69, "HISS": 1.92, "r²SCAN": 1.59, "r²SCAN+rVV10": 1.58, "RPBE": 1.43}, "reaction_energy_eV": {"HSE06": 0.5, "HISS": 0.52, "r²SCAN": 0.54, "r²SCAN+rVV10": 0.55, "RPBE": 0.55}, "eV over the neutral site alone and H₂ in the gas": {"start": {"HSE06": 0.37, "HISS": 0.3, "r²SCAN": 0.28, "r²SCAN+rVV10": 0.18, "RPBE": 0.67}, "top": {"HSE06": 2.56, "HISS": 2.74, "r²SCAN": 2.41, "r²SCAN+rVV10": 2.31, "RPBE": 2.65}, "end": {"HSE06": 0.87, "HISS": 0.82, "r²SCAN": 0.83, "r²SCAN+rVV10": 0.73, "RPBE": 1.22}}, "agreement_of_the_functionals": {"spread_of_the_barrier": "0.46 eV, or 21% of HSE06's barrier", "all_give_the_reaction_energy_one_sign": true}, "paths": {"HSE06": {"distance_along_it_angstrom": [0.0, 1.07, 2.34, 3.54, 4.86, 6.11, 7.56], "uncorrected_energy_eV": [0.0, 0.06, 0.32, 0.73, 2.19, 0.85, 0.5], "lengths_angstrom": {"Ge2–Ge106": [2.57, 2.56, 2.56, 2.62, 3.16, 3.51, 3.52], "Ge2–H194": [3.0, 2.91, 2.62, 2.32, 1.71, 1.53, 1.53], "Ge106–H193": [2.82, 2.88, 2.81, 2.58, 1.93, 1.54, 1.55], "H193–H194": [0.74, 0.74, 0.74, 0.75, 0.97, 1.96, 2.16]}}, "r²SCAN": {"distance_along_it_angstrom": [0.0, 0.19, 1.69, 2.86, 4.48, 5.88, 7.23], "uncorrected_energy_eV": [0.0, 0.0, 0.2, 0.6, 2.13, 0.82, 0.55], "lengths_angstrom": {"Ge2–Ge106": [2.58, 2.58, 2.57, 2.61, 3.18, 3.55, 3.53], "Ge2–H194": [3.0, 3.0, 2.74, 2.45, 1.72, 1.52, 1.53], "Ge106–H193": [2.82, 2.76, 2.81, 2.69, 1.94, 1.53, 1.55], "H193–H194": [0.74, 0.74, 0.74, 0.75, 0.96, 1.96, 2.17]}}}, "hydrogen's_vibrations_in_r²SCAN": {"moving_atoms_with_all_others_held": ["H193", "H194"], "harmonic_modes_per_cm": {"start": [217, 294, 434, 487, 603, 4417], "top": ["947i", 531, 953, 1070, 1311, 1835], "end": [492, 643, 699, 931, 1998, 2096], "H₂ in the gas": [4437]}, "zero_point_energy_to_add_eV": {"barrier": {"H": -0.047, "D": -0.033}, "top_over_H₂_in_the_gas": {"H": 0.08, "D": 0.06}, "reverse_barrier": {"H": -0.072, "D": -0.051}, "reaction_energy": {"H": 0.025, "D": 0.018}}}, "rates": {"about": "Estimates as (kT/h) exp(−barrier/kT), with any zero-point term above, and with no entropy or tunnelling. They are for atoms that already lie as at that end, so the supply of a reactant isn't in them. A barrier under 0.15 eV has none, nor has a path with no top between its ends, or an end that is held or that lies over a dip. The isotope ratio is from the harmonic partition functions of the modes above. An error of 0.1 eV is a factor of 18 at 125 °C, and of 6 at 400 °C.", "forward at 125 °C": {"log10_per_second": {"HSE06": -14.2, "HISS": -17.4, "r²SCAN": -13.4, "r²SCAN+rVV10": -13.4, "RPBE": -11.5}, "spread_in_decades": 5.9, "rate_over_that_with_D_for_every_moving_H": 2.8}, "forward at 400 °C": {"log10_per_second": {"HSE06": -2.9, "HISS": -4.8, "r²SCAN": -2.4, "r²SCAN+rVV10": -2.4, "RPBE": -1.3}, "spread_in_decades": 3.5, "rate_over_that_with_D_for_every_moving_H": 2.3}, "reverse at 125 °C": {"log10_per_second": {"HSE06": -7.6, "HISS": -10.5, "r²SCAN": -6.3, "r²SCAN+rVV10": -6.2, "RPBE": -4.3}, "spread_in_decades": 6.2, "rate_over_that_with_D_for_every_moving_H": 2.2}, "reverse at 400 °C": {"log10_per_second": {"HSE06": 1.0, "HISS": -0.7, "r²SCAN": 1.8, "r²SCAN+rVV10": 1.9, "RPBE": 3.0}, "spread_in_decades": 3.7, "rate_over_that_with_D_for_every_moving_H": 1.7}}, "electrons_in_HSE06": {"gap of Ge, eV": 0.67, "start": {"iao_charges": {"H193": 0.01, "H194": 0.0, "Ge2": 0.48, "Ge106": 0.86}}, "top": {"iao_charges": {"H193": 0.06, "H194": 0.01, "Ge2": 0.63, "Ge106": 0.7}}, "end": {"iao_charges": {"H193": -0.15, "H194": -0.06, "Ge2": 0.58, "Ge106": 0.99}}}, "ends_in_HSE06": {"start": [{"atom": "H193", "bonds_angstrom": {"H194": 0.742}}, {"atom": "H194", "bonds_angstrom": {"H193": 0.742}}, {"atom": "Ge2", "bonds_angstrom": {"O175": 1.786, "Ge8": 2.442, "Ge125": 2.503, "Ge106": 2.573}, "bond_angles_degrees": [97.7, 103.4, 109.7, 110.4, 116.1, 119.4]}, {"atom": "Ge106", "bonds_angstrom": {"O134": 1.763, "O153": 1.788, "Ge97": 2.44, "Ge2": 2.573}, "bond_angles_degrees": [96.0, 108.2, 108.2, 111.4, 112.3, 119.9]}], "end": [{"atom": "H193", "bonds_angstrom": {"Ge106": 1.55}}, {"atom": "H194", "bonds_angstrom": {"Ge2": 1.526}}, {"atom": "Ge2", "bonds_angstrom": {"H194": 1.526, "O175": 1.789, "Ge8": 2.447, "Ge125": 2.512}, "bond_angles_degrees": [89.5, 100.8, 107.2, 115.4, 117.9, 122.4]}, {"atom": "Ge106", "bonds_angstrom": {"H193": 1.55, "O134": 1.759, "O153": 1.765, "Ge97": 2.343}, "bond_angles_degrees": [96.0, 105.6, 108.1, 110.8, 115.2, 118.5]}]}, "near_atoms_in_HSE06_angstrom": {"start": {"H194": [-0.83, -0.49, 1.62], "H193": [-1.56, -0.43, 1.69], "Ge2": [-0.96, -0.33, -1.38], "O133": [2.32, -0.07, 0.41], "O175": [-0.31, -1.62, -0.32], "O135": [0.61, 1.83, 1.64], "Ge106": [-2.42, 1.44, -0.23], "Ge125": [0.61, 1.02, -2.78], "Ge130": [2.29, -1.17, 1.73], "O180": [1.34, -0.44, 3.03], "Ge110": [-0.02, 3.29, 0.91], "Ge115": [0.72, 1.17, 3.24], "Ge122": [0.38, -3.14, 0.15], "O158": [1.82, -2.71, 1.05], "O153": [-1.66, 2.88, 0.52], "O134": [-3.49, 0.63, 0.91], "O172": [0.9, 3.6, -0.53], "Ge8": [-2.36, -1.75, -2.79], "O187": [-0.75, 0.88, 4.13], "O183": [-1.03, -2.12, 3.82], "Ge129": [-1.67, -0.57, 4.3], "O143": [-3.17, -0.41, 3.46], "Ge91": [-3.93, 0.87, 2.58], "Ge82": [-0.79, 2.46, -4.26], "Ge97": [-3.8, 2.68, -1.81], "O139": [-3.32, 2.45, 3.01], "H98": [-1.37, 4.86, -2.08], "Ge90": [-2.21, 4.01, -3.03], "O157": [-4.96, 3.82, -1.07]}, "top, those over 0.1 Å from the start": {"H194": [0.0, 0.0, 0.0], "H193": [-0.84, 0.48, -0.07], "Ge2": [-0.59, -0.63, -1.48], "O175": [-0.46, -2.23, -0.66], "O135": [0.49, 1.75, 1.62], "Ge106": [-2.39, 1.62, -0.19], "Ge125": [0.64, 1.12, -2.82], "O180": [1.28, -0.52, 3.0], "Ge122": [0.5, -3.44, 0.12], "O153": [-1.74, 3.1, 0.65], "O134": [-3.51, 0.73, 0.88], "O143": [-3.18, -0.45, 3.37], "Ge97": [-3.83, 2.76, -1.75], "O139": [-3.4, 2.44, 3.07], "O157": [-5.0, 3.92, -1.07]}, "end, those over 0.1 Å from the start": {"H194": [-0.9, -0.31, 0.17], "H193": [-1.6, 1.32, -1.07], "Ge2": [-0.64, -0.68, -1.29], "O175": [0.17, -2.27, -1.09], "O135": [0.48, 1.8, 1.6], "Ge106": [-2.62, 1.98, -0.1], "Ge122": [0.7, -3.46, 0.04], "O158": [1.95, -2.8, 1.08], "O153": [-1.73, 3.26, 0.72], "O134": [-3.27, 0.72, 0.94], "Ge8": [-2.34, -1.74, -2.7], "Ge97": [-4.01, 2.86, -1.77], "O139": [-3.42, 2.5, 3.02], "O157": [-5.15, 4.01, -1.1]}}, "run_times": ["r²SCAN relaxation in our DFT code (192 atoms): 68 s on 16 vCPUs (AMD EPYC).", "r²SCAN single point with a search for lower states in our DFT code, 4 runs (192 to 194 atoms): 164 to 250 s each on 16 vCPUs (AMD EPYC).", "sketches of the reaction's routes from a model of springs: 5 s on 2 vCPUs (AMD EPYC).", "searches for saddles and their ends with a learned potential, and not DFT (194 atoms): 69 s on one shared H100.", "r²SCAN single point in our DFT code, 4 runs (194 atoms): 73 to 141 s each on 16 vCPUs (AMD EPYC 9755, Intel Xeon 6975P-C).", "r²SCAN relaxation of a reaction's end in our DFT code, 8 runs (194 atoms): 172 to 457 s each on 16 vCPUs (AMD EPYC, AMD EPYC 9755, AMD EPYC 9R45, Intel Xeon).", "r²SCAN elastic band in our DFT code (194 atoms): 914 s on 32 vCPUs (AMD EPYC).", "HSE06 relaxation in our DFT code (192 atoms): 273 s on 32 vCPUs (AMD EPYC).", "HSE06 single point with a search for lower states in our DFT code (192 atoms): 41 s on one H200.", "HSE06 relaxation of a reaction's end in our DFT code, 2 runs (194 atoms): 288 to 387 s each on 32 vCPUs (Intel Xeon).", "HSE06 elastic band in our DFT code (194 atoms): 5,782 s on 32 vCPUs (Intel Xeon).", "HSE06 single point with a search for lower states in our DFT code, 3 runs (194 atoms): 766 to 1,447 s each on 32 vCPUs (AMD EPYC, Intel Xeon).", "HISS single point with a search for lower states in our DFT code, 3 runs (194 atoms): 811 to 1,494 s each on 32 vCPUs (AMD EPYC, AMD EPYC 9755).", "HISS single point with a search for lower states in our DFT code (192 atoms): 61 s on one H200.", "RPBE single point with a search for lower states in our DFT code, 4 runs (192 to 194 atoms): 115 to 380 s each on 16 vCPUs (AMD EPYC, Intel Xeon).", "r²SCAN+rVV10 single point with a search for lower states in our DFT code, 4 runs (192 to 194 atoms): 153 to 323 s each on 16 vCPUs (AMD EPYC, Intel Xeon).", "r²SCAN displacements of hydrogen in our DFT code, 3 runs (194 atoms): 551 to 1,036 s each on 16 vCPUs (AMD EPYC, Intel Xeon)."]}